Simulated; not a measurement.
{"formula": "ErPdTl", "space_group": "P-62m", "property": "optical response and colour of a metal", "method": {"name": "r²SCAN", "program": "our DFT code", "known_error": "In our tests on 21 metals, its reflectance near 633 nm missed the measured one by 4 percentage points in the median, but by 19 to 28 in copper, TiN and AuAl₂, and in an earlier test by 38 in VN."}, "notes": ["The spectrum is that of independent particles, without local fields or spin–orbit coupling. The free electrons' damping isn't calculated, but taken as 0.1 eV. The transitions between bands are smeared by 0.1 eV, and their lifetimes, which would smooth peaks and dips, are left out.", "A reflectance is a flat surface's at normal incidence, and the colour is that of its mirror reflection in daylight. They and ε are means over polarisations. The film is free-standing and has that mean ε, and the sunlight is AM1.5G. The sphere is far smaller than the wavelength, and a value for a range is a mean over photon energy. The dip is the lowest clear local minimum from 390 to 750 nm, and its place is only rough.", "The 4f electrons of Er are held in the core, so every transition from or to them is missing.", "The lowest plasmon is taken as the first energy at which ε₁ rises through zero with an ε₂ under 2, or under 5 if that zero is sharp. The strongest peak of energy loss can lie far higher. Over 8 eV ε₁ often grazes zero, so the plasmon can be many eV wide, and another zero could have counted. Its energy hasn't been tested against measurement.", "The remaining notes are on the crystal's structure and ground state.", "Er is calculated as trivalent, with its 4f electrons held in the core, so their moment and levels are left out. Its PAW file is pslibrary's, regenerated with an added f projector that was set by agreement with VASP.", "The ground state's values with spin–orbit coupling are our DFT code's without it, plus the changes that VASP finds in r²SCAN, since our DFT code can't add it with our PAW files that hold 4f electrons in the core."], "caution": "The crystal's structure or ground state is in some doubt; see the notes after the results.", "values": {"unscreened_plasma_energy_of_free_electrons_eV": 3.68, "least_unscreened_plasma_energy_over_polarisations_eV": 2.9, "polarisation_of_plasmon_and_onset": "along c", "lowest_plasmon_eV": 11.6, "interband_onset_eV": null, "reflectance_percent": {"450 nm": 41, "550 nm": 56, "633 nm": 52, "650 nm": 51}, "permittivity_at_633_nm": {"ε1": 3.3, "ε2": 19}, "dip_in_reflectance": {"wavelength_nm": 450, "reflectance_percent": 41}, "interband_ε2": {"0.5 eV": 30, "0.75 eV": 30, "1 eV": 38, "1.25 eV": 26, "1.5 eV": 25, "2 eV": 20, "3 eV": 17, "5 eV": 6.5}, "colour_CIELAB": {"L*": 78, "a*": -5, "b*": 10, "C*": 11}, "sunlight_absorbed_by_an_opaque_piece_percent": 44, "daylight_through_a_10_nm_film_percent": 24, "width_of_hyperbolic_range_eV": 0.0, "absorption_of_a_small_sphere_in_water_um2_per_um3": {"400 to 700 nm": 15, "700 to 1350 nm": 5.6}, "mean_interband_ε2_from_800_to_2500_nm": 30}, "structure": {"cell": {"a": 7.827, "c": 3.647}, "sites": [["Er", "3f", 0.3995, 0, 0], ["Pd", "1a", 0, 0, 0], ["Pd", "2d", "1/3", "2/3", 0.5], ["Tl", "3g", 0.7278, 0, 0.5]], "relaxed_in": "r²SCAN", "starting_structure": "a measured one from the Crystallography Open Database"}, "ground_state": {"method": "r²SCAN", "program": "our DFT code", "energy_above_hull_meV_per_atom": 0, "magnetic_order_without_4f_moments": "none"}, "notes_on_the_results": {"notes": ["The free electrons' plasma energy is 3.68 eV (2.9 across c and 4.9 along c). The plasmon is given for light polarised along c, where the crystal conducts best. That polarisation's ε₁ first rises through zero at 0.98 eV, but with an ε₂ of 20 that is too damped to count as a plasmon. The lowest zero that is sharp, or has little loss, is the plasmon at 11.60 eV.", "Up to 8 eV, the mean ε₂ of the transitions between bands has local peaks of 38 at 1.0 eV and 17 at 3.0 eV. For light polarised along c, the ε₂ of the transitions between bands is already over 1 at 0.3 eV, the lowest energy that is looked at, so no onset is given. A clear window, in which it stays under 1 just above the plasmon, is looked for only where the plasmon lies under 5 eV.", "At 633 nm, by axis, ε is 6.7 + 20i across c and −3.6 + 18i along c. Depending on the polarisation, it reflects 50% across c and 56% along c, a contrast of 6 points.", "Between 0.5 and 5 eV, a small sphere of it in water absorbs with its most prominent peak at 2.64 eV, where its cross-section for each volume is 21 μm² per μm³ and ε is 1.9 + 9.1i for the polarisation that absorbs most. By 5 eV that cross-section has risen further, to 82. The sphere's plasmon needs ε₁ near −3.5 and a small ε₂.", "From 1.39 eV to 2.23 eV, ε₁ is negative for one polarisation and positive for another, and that is the widest of several such stretches. But to count as hyperbolic it has to be larger in size than ε₂ in both, and no such range is 0.05 eV wide. Within that stretch it comes nearest at 1.79 eV, where ε is 4.9 + 17i across c and −5.1 + 17i along c.", "The remaining notes are on the crystal's structure and ground state.", "Learned potentials relaxed some other structures of this formula and put them higher, and DFT didn't calculate them, so one may still be lower."]}, "run_times": {"this_property": ["Our DFT code, r²SCAN single point with independent-particle optics (9 atoms, 432 k-points, 86 empty bands): 68 min on 4 vCPUs (AMD EPYC)."]}}